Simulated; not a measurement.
{"formula": "RaGd2PdO5", "space_group": "P4/mbm", "property": "Mössbauer parameters", "of": {"nucleus": "155Gd"}, "method": {"name": "r²SCAN", "program": "dft", "known_error": "In our tests its isomer shifts missed 17 measured ones by 0.02 mm/s on average, of a range of 0.7."}, "notes": ["The parameters are for atoms at rest. Velocities are for the γ ray of 86.5 keV. The coupling is eQVzz, for the ground level's tabulated quadrupole moment Q of +1270 mb (Stone, IAEA, INDC(NDS)-0833, 2021).", "The isomer shift is against a source in SmPd₃, from the density at the nucleus by a straight line that is fitted to the measured shifts of 17 sites. Thirteen of those sites are in closely related silicides, and none is in an oxide. In our tests on three metals, Vzz was 0.4 to 1.6 times the measured one.", "Spin–orbit coupling is left out, which can move the gradients at and beside Gd. In our tests it moved some heavy elements' by next to nothing, and Bi's in Bi₂Se₃ by over half.", "The gradients are those of the magnetic state, whose order, uneven filling of the orbitals or slight distortion can give a site a gradient or an asymmetry that the structure's symmetry forbids.", "The remaining notes are on the crystal's structure and ground state.", "Nearly all the compounds of Ra from which the hull is built are copies of like elements' compounds, so a missing competing phase is likelier than usual.", "The gap in r²SCAN is typically 20 to 30% too narrow, by our tests.", "r²SCAN can choose the wrong magnetic order, or give one to a crystal that really has none."], "structure": {"cell": {"a": 6.651, "c": 5.924}, "sites": [["Ra", "2a", 0, 0, 0], ["Gd", "4h", 0.1739, 0.6739, 0.5], ["Pd", "2d", 0, 0.5, 0], ["O", "2b", 0, 0, 0.5], ["O", "8k", 0.3608, 0.8608, 0.2575]], "relaxed_in": "r²SCAN", "starting_structure": "a guess, made by putting other elements into another crystal's structure, with its cell estimated from like compounds, by learned potentials and a fit to DFT's volumes"}, "values": {"sites": {"Gd": {"isomer_shift_mm_per_s": 0.55, "quadrupole_coupling_mm_per_s": 4.93, "Vzz_1e21_V_per_m2": 11.2, "asymmetry": 0.07, "Vzz_axis": "along c"}}}, "ground_state": {"method": "r²SCAN", "program": "dft", "energy_above_hull_meV_per_atom": 0, "magnetic_order": "antiferromagnetic"}, "notes_on_the_results": {"notes": ["No hyperfine field is given, since in our tests at Eu and Gd its contact part was 3 to 8 times the whole measured field."]}, "run_times": {"this_property": ["r²SCAN single point with electric field gradients (18 atoms, 144 k-points, spin-polarised): 32 s on 16 vCPUs (Intel Xeon)."]}}